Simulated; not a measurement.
{"formula": "Cu6AuZn2", "space_group": "C2/m", "property": "relaxed structure and formation energy", "method": {"name": "r²SCAN", "program": "dft", "known_error": "On alloys and other crystals with few anions or none in our tests, it missed measured formation enthalpies by 0.05 eV per atom and volumes by 1.5% on average. Its competing phases and elements may have used any of our builds. Put on one zero, their energies agreed within 0.13 meV per atom in nine of ten, but about one magnetic run in fifty ended in another state."}, "notes": ["A learned potential took the relaxation's first steps, and DFT finished it. No distortion of lower symmetry was looked for, except any that an order of spins or orbitals brings, so the crystal may be unstable against one.", "The values with spin–orbit coupling rest on a further run, with no atom moved. All the others leave it out.", "The hull is built from a list of measured and predicted phases of these elements, in the same method. Most of those were relaxed by a learned potential and then loosely by DFT, which in a few left the potential's cell as it was.", "In our tests the cohesive energies of 22 transition metals missed by 0.4 eV per atom on average, and a compound carries its elements' errors in proportion.", "The states at the Fermi level are averaged over about 0.1 eV.", "A label such as Cu1 counts that element's sites, in the structure's order.", "The formation energy is relative to fcc Cu, fcc Au and hcp Zn.", "Our list of phases has no other structure of this formula, so none was compared."], "values": {"formation_energy_eV_per_atom": -0.078, "energy_above_hull_meV_per_atom": 11, "cohesive_energy_eV_per_atom": 3.38, "band_gap_eV": 0.0, "states_at_fermi_level_per_eV_per_atom": 0.27, "unenhanced_sommerfeld_coefficient_mJ_per_K2_per_mol_of_atoms": 0.63, "density_g_per_cm3": 10.37, "volume_Å3_per_atom": 12.61, "magnetic_order": "none", "formation_energy_with_spin_orbit_eV_per_atom": -0.083, "band_gap_with_spin_orbit_eV": 0.0, "states_at_fermi_level_with_spin_orbit_per_eV_per_atom": 0.27, "dimensions_of_bonding": 3, "is_polar": false, "nearest_neighbours_Å": {"Cu–Cu": 2.5, "Cu–Zn": 2.53, "Cu–Au": 2.64}, "neighbours": {"Cu1": "8 Cu at 2.50 to 2.62 Å, 3 Zn (1 at 2.56 and 2 at 2.63 Å) and 1 Au at 2.70 Å [cuboctahedron]", "Cu2": "5 Cu (1 at 2.56, 2 at 2.59 and 2 at 2.73 Å), 4 Zn (2 at 2.58, 1 at 2.67 and 1 at 2.81 Å) and 3 Au (1 at 2.64 and 2 at 2.65 Å) [cuboctahedron]", "Cu3": "3 Zn (1 at 2.53 and 2 at 2.56 Å) and 9 Cu at 2.54 to 2.62 Å [cuboctahedron]", "Au": "8 Cu (2 at 2.64, 4 at 2.65 and 2 at 2.70 Å) and 4 Zn at 2.69 Å [cuboctahedron]", "Zn": "10 Cu at 2.53 to 2.81 Å and 2 Au at 2.69 Å [cuboctahedron]"}, "shortest_distances_of_other_pairs_Å": {"Au–Au": 3.66, "Zn–Zn": 3.66}, "lowest_mixture_of_other_formulas": [{"formula": "Cu3Zn", "space_group": "Pm-3m", "share_of_atoms": 0.444, "formation_energy_eV_per_atom": -0.076, "structure_is_by_analogy": true}, {"formula": "Cu2AuZn", "space_group": "P4/mmm", "share_of_atoms": 0.444, "formation_energy_eV_per_atom": -0.124, "structure_is_from": "Alexandria"}, {"formula": "Cu", "share_of_atoms": 0.111}], "energy_above_that_mixture_meV_per_atom": 11}, "structure": {"cell": {"a": 8.277, "b": 3.664, "c": 7.899, "beta": 108.61}, "sites": [["Cu", "4i", 0.0024, 0, 0.3424], ["Cu", "4i", 0.3361, 0, 0.1238], ["Cu", "4i", 0.3369, 0, 0.4486], ["Au", "2a", 0, 0, 0], ["Zn", "4i", 0.324, 0, 0.7642]], "relaxed_in": "r²SCAN", "before_relaxation": {"source": "a calculated one from the Alexandria database", "space_group": "C2/m", "cell": {"a": 8.422, "b": 3.718, "c": 8.034, "beta": 109.51}, "sites": [["Cu", "4i", 0.0025, 0, 0.3425], ["Cu", "4i", 0.3364, 0, 0.1235], ["Cu", "4i", 0.3372, 0, 0.4486], ["Au", "2a", 0, 0, 0], ["Zn", "4i", 0.324, 0, 0.7644]]}}, "notes_on_the_results": {"notes": ["No lower state came from starting with parallel spins."]}, "run_times": {"relaxation_and_ground_state": ["The learned potential PET-MAD, first guess at the structure, which DFT may not use (9 atoms): 11 s on 4 vCPUs (AMD EPYC).", "r²SCAN single point, 4 runs (9 atoms): from 11 s (288 k-points, light settings) to 25 s (288 k-points, spin-polarised, light settings) on 4 vCPUs (AMD EPYC), summing to 70 s.", "r²SCAN single point (9 atoms, 800 k-points): 13 s on 16 vCPUs (AMD EPYC).", "r²SCAN relaxation, 2 runs (9 atoms): 14 s (320 k-points, 7 steps) and 19 s (800 k-points, 4 steps) on 16 vCPUs (AMD EPYC).", "r²SCAN single point with band energies (9 atoms, 480 k-points, bands at 539 k-points): 17 s on 16 vCPUs (AMD EPYC).", "r²SCAN single point with density of states (9 atoms, 180 k-points, 1,440-point k-mesh for the density of states): 11 s on 16 vCPUs (AMD EPYC).", "r²SCAN+SOC single point with density of states (9 atoms, 180 k-points, 1,440-point k-mesh for the density of states): 45 s on 16 vCPUs (AMD EPYC).", "Together these used 37 vCPU-minutes."]}}